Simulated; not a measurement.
{"formula": "BiTeI", "space_group": "P3m1", "property": "the optical frequencies, with the atoms that move in each", "method": {"name": "lattice dynamics at Γ, starting from the crystal as relaxed in revPBE+D3", "program": "our DFT code", "run_in": "revPBE+D3", "as_run": ["Our DFT code calculated the vibrations at Γ by perturbation theory in revPBE+D3, for the relaxed crystal."], "in_general": "The harmonic frequencies at the zone centre of the primitive cell are calculated in the ground state's own method and magnetic order, for a metal or an insulator. They leave out the longitudinal shift, anharmonicity and the rest of the zone, so they can't show that a crystal is stable. Against 15 or more crystals' measurements, r²SCAN's and HSE06's highest frequency was typically 2 or 3% off, more if soft. Our DFT code gives the force constants, or VASP the forces on displaced atoms, from which our own scripts take them. The scripts impose the crystal's symmetry and the acoustic sum rule, and find the modes.", "caveats": ["It is sometimes given in P3, a subgroup of this structure's P3m1."]}, "notes": ["Our DFT code calculated the vibrations at Γ by perturbation theory in revPBE+D3, for the relaxed crystal."], "structure": {"cell": {"a": 4.311, "c": 6.746}, "sites": [["Bi", "1a", 0, 0, 0], ["Te", "1b", "1/3", "2/3", 0.2562], ["I", "1c", "2/3", "1/3", 0.6861]], "relaxed_in": "revPBE+D3", "starting_structure": "a calculated one from the Materials Project"}, "values": {"lowest_optical_vibration_at_Γ_in_cm⁻¹": 66, "highest_vibration_at_Γ_without_the_longitudinal_shift_in_cm⁻¹": 154}, "notes_on_the_results": {"notes": ["Optical vibrations at Γ in cm⁻¹, each with the element that has the largest share of its kinetic energy: 66 (×2, 67% I), 101 (71% I), 110 (×2, 72% Te), 154 (54% Te). In a polar crystal these are the transverse frequencies.", "Each element's frequency in cm⁻¹, if one of its atoms moved in every primitive cell, all in step, with the other atoms held, as a root mean square over sites and directions: Bi 82, Te 104 and I 70. The root mean square of all the frequencies at Γ, with the three acoustic ones as zero, is 86 cm⁻¹."]}, "run_times": {"this_calculation": ["Our DFT code, revPBE+D3 DFPT Γ-point phonons with their ground state (3 atoms, 243 k-points): 56 s on 4 vCPUs (Intel Xeon)."]}}